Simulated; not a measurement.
{"material": "amorphous Ge₃₈Sb₂₄Se₃₈", "family": "infrared chalcogenide glasses", "design": {"base": "Sb", "second": "Ge", "second_percent": 38, "third": "Se", "third_percent": 38, "fourth": null, "fourth_percent": 0}, "nominal_atomic_percent": {"Ge": 38.0, "Sb": 24.0, "Se": 38.0}, "method": "A learned potential (a NEP) cooled 6 melts of about 100 atoms (starting temperature 1200 K) at 0.7 K/ps, under 0.3 GPa, and another, PET-MAD, annealed them. r²SCAN+rVV10 then relaxed each glass's atoms and volume at 0 K. The melts were cooled under a load, which was chosen to bring six trial glasses near their measured densities. So fast a quench leaves more disorder than a real glass has, and the composition may really crystallise or unmix. The cells were relaxed in r²SCAN+rVV10 at one k-point, without spin, first by VASP and then more tightly by our DFT code, which moved a cell's atoms by up to 0.60 Å. The density, the neighbours, the spectrum and HSE06's levels are our DFT code's, of the cells as it left them. The moduli, the formation energy and any dielectric constant are VASP's, of the cells as VASP had left them. A cell counts as relaxed if no force is over 0.15 eV/Å. A learned potential proposes how the ions follow a strain or a field, and directions in which it slides are pinned. That can leave one cell's modulus a fifth too high. The moduli are Voigt's averages, an upper bound. Neighbours are counted within 0.4 Å of the sum of their covalent radii but not across four-membered rings, and their means are over the atoms. The mean bond length averages each kind of bond's median. The formation energy is from the elements' crystals and molecules, whose runs had their own cutoff and k-meshes, with no correction. The electrons' responses are plain r²SCAN's. The spectrum is our DFT code's, of independent electrons on a 2×2×2 mesh, with the empty bands raised by HSE06's shift. Tauc's line is fitted where α is 100,000 to 400,000 per cm. The index is at 1550 nm, from that spectrum alone. The index leaves out the defects' absorption, below the Tauc gap or under 0.25 eV in r²SCAN. A nearly gapless cell's index can be a fifth from the others'. In plain r²SCAN the mean gap of the cells is 0.51 eV at Γ, but 0.31 eV on the spectrum's mesh, so a gap at Γ can overstate a cell's band gap.", "check_against_measurements": {"summary": "Against measurements on chalcogenide films and glasses, this method's mean error, and its root-mean-square error in a change, were: density 3% low and 4% (32 cases, and 1 with no value); Young's modulus 14% low and 20% (32 cases); index 7% high and 11% (18 cases); dielectric constant κ 4% high and 24% (8 cases, and 2 with no value); Tauc gap 22% low and 29% (27 cases). Over amorphous materials of all sorts, they were 1% high and 2% for 50 bond lengths, and 1% high and 13% for 53 coordination numbers. Between like materials the Tauc gap did no better than predicting no change. There were too few cases to judge dielectric constant κ. No formation energy or thermal conductivity was compared. The check didn't have our DFT code's relaxation, spectra and levels, so the errors with those are untested.", "properties": {"density": {"bar": "met", "least_change_taken_as_resolved": "10%"}, "Young's modulus": {"bar": "missed, with an error in a change of 20%, against a bar of 13% and 44% for predicting no change", "least_change_taken_as_resolved": "22%"}, "refractive index": {"bar": "missed, with an error in a change of 11%, against a bar of 3.5% and 22% for predicting no change", "least_change_taken_as_resolved": "13%"}, "mean bond length": {"bar": "missed, with an error in a change of 2.7% among films, against a bar of 2% and 22% for predicting no change", "least_change_taken_as_resolved": "4%"}, "mean coordination number": {"bar": "missed, with an error in a change of 13% (15% among films), against a bar of 10% and 69% for predicting no change", "least_change_taken_as_resolved": "17%"}}, "failed": {"Tauc gap, between like materials": "an error in a change of 29%, against a bar of 9% and 24% for predicting no change"}}, "density_g_per_cm3": {"mean": 5.213, "standard_error": 0.026, "cells": 6}, "youngs_modulus_gpa": null, "refractive_index": null, "tauc_gap_ev": {"mean": 0.612, "standard_error": 0.062, "cells": 6}, "mean_coordination": {"mean": 3.047, "standard_error": 0.014, "cells": 6}, "mean_bond_length_angstrom": {"mean": 2.57, "standard_error": 0.007, "cells": 6}, "formation_energy_ev_per_atom": {"mean": -0.044, "standard_error": 0.002, "cells": 6}, "reuss_lower_bound_on_youngs_modulus_gpa": null, "neighbours": {"Ge": {"Ge": {"number": 1.211, "median_distance_angstrom": 2.501}, "Sb": {"number": 0.732, "median_distance_angstrom": 2.696}, "Se": {"number": 1.781, "median_distance_angstrom": 2.45}}, "Sb": {"Ge": {"number": 1.16, "median_distance_angstrom": 2.696}, "Sb": {"number": 1.153, "median_distance_angstrom": 2.9}, "Se": {"number": 0.833, "median_distance_angstrom": 2.652}}, "Se": {"Ge": {"number": 1.781, "median_distance_angstrom": 2.45}, "Sb": {"number": 0.526, "median_distance_angstrom": 2.652}}}, "spectrum": {"note": "Near and below the gap it includes the defect states that so fast a quench leaves. There one cell's transition can dominate, and so coarse a mesh can exaggerate it. Points that those lowest transitions dominate are left out.", "photon_energy_ev": [0.1, 1.1, 1.6, 2.1, 2.6, 3.1, 3.6], "epsilon_2": [0.0, 5.957, 9.89, 12.227, 13.553, 14.506, 14.607]}, "each_cells_hse06_gap_between_levels_at_gamma_ev": [0.793, 0.597, 0.636, 0.995, 0.672, 0.799], "hse06_shift_of_the_spectrum_ev": 0.287, "each_cells_refractive_index": [null, null, 4.411, 3.883, 4.427, 4.525], "notes_on_the_results": {"why_null": "Values of refractive_index and each_cells_refractive_index that aren't known to be sound are left out. Values of youngs_modulus_gpa and reuss_lower_bound_on_youngs_modulus_gpa that aren't known to be sound are left out.", "remarks": ["Cell 1 gave no response to a field. As VASP had left it, its gap in r²SCAN is under 0.25 eV on the spectrum's finer mesh, which is too narrow for a finite field, and its response is left out.", "Cell 2 gave no response to a field. As VASP had left it, its gap in r²SCAN is under 0.25 eV on the spectrum's finer mesh, which is too narrow for a finite field, and its response is left out.", "Cell 3 gave no response to a field. As VASP had left it, its ε∞ was very uneven or far too large, as a level in the gap can make it, and is left out.", "HSE06's highest filled and lowest empty levels at Γ may be a defect's.", "HSE06's shift is how much further apart it puts the six levels on each side of the gap, on average, than r²SCAN does.", "Tauc's line is fitted to the cells' mean r²SCAN spectrum of independent electrons, raised by HSE06's shift, where α is 100,000 to 400,000 cm⁻¹.", "The cells that have a spectrum have a mean density of 5.213 g/cm³."]}, "run_times": ["melt and quench on a learned NEP in LAMMPS, and an anneal on PET-MAD-S 1.6, 6 runs (100 atoms): 1,256 to 1,681 s each on 4 vCPUs (AMD EPYC).", "r²SCAN+rVV10 relaxation in our DFT code, 6 runs (100 atoms): 61 to 152 s each on 8 vCPUs (AMD EPYC).", "r²SCAN optical spectrum and HSE06 levels in our DFT code, 6 runs (100 atoms): 119 to 236 s each on 16 vCPUs (AMD EPYC, Intel Xeon)."]}